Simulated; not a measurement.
{"formula": "CsKCo2Br8", "space_group": "P-1", "property": "magnetic ordering temperature, exchange couplings and magnons", "method": {"name": "r²SCAN+U+rVV10 (U = 2.3 eV on Co) fit to collinear orders' energies, with a classical Monte Carlo", "program": "The DFT code and UppASD 6.0.2", "known_error": "On oxides and fluorides with a U it was mostly too low, and came within a quarter of the measured ordering temperature for 7 of 9 in our first test but only 1 of 11 in a second, where it gave 0.1 to 2 times the measured one, and it was far too high for a ferromagnetic iodide."}, "notes": ["These values belong to the calculated collinear order, which may well not be the real one, and another order would have others.", "The couplings are from the energies of collinear orders, with the relaxed crystal held. 19 runs were made, in cells of up to 48 atoms. The k-meshes have 6 to 12 points.", "The Curie–Weiss temperature is much rougher than an ordering temperature, and can have the wrong sign where couplings compete.", "A coupling's neighbours are the number of such pairs that an atom of its first site has, on average.", "With the same couplings, quantum spins S would have mean-field and Curie–Weiss temperatures (S + 1)/S times as large as these classical ones.", "With a U the couplings and magnons may still be too strong. Classical spins order too low, which can hide that in the temperature.", "The remaining notes are on the crystal's structure and ground state.", "In our tests on five chlorides and bromides, the gap in r²SCAN with a U was up to 1.5 eV too narrow.", "r²SCAN+U+rVV10 can choose the wrong magnetic order, or give one to a crystal that really has none.", "With a U, an order of the d orbitals can distort a crystal far more than it really does."], "caution": "Some of these results are doubtful; see the notes after them.", "values": {"neel_temperature_K": null, "mean_field_temperature_K": null, "curie_weiss_temperature_K": -41, "model_keeps_the_order": null, "magnon_bandwidth_meV": null, "mean_spins_with_what_they_induce_μB": {"Co": 4.0}, "chief_couplings": [{"pair": "Co–Co", "distance_Å": 5.97, "neighbours": 1, "spins": "parallel", "J_meV": -0.83}, {"pair": "Co–Co", "distance_Å": 6.12, "neighbours": 1, "spins": "opposed", "J_meV": -1.07}, {"pair": "Co–Co", "distance_Å": 6.64, "neighbours": 1, "spins": "opposed", "J_meV": -0.38}, {"pair": "Co–Co", "distance_Å": 6.64, "neighbours": 1, "spins": "parallel", "J_meV": 0.12}, {"pair": "Co–Co", "distance_Å": 6.88, "neighbours": 2, "spins": "opposed", "J_meV": -1.54}, {"pair": "Co–Co", "distance_Å": 6.97, "neighbours": 2, "spins": "parallel", "J_meV": -0.87}, {"pair": "Co–Co", "distance_Å": 7.07, "neighbours": 2, "spins": "opposed", "J_meV": -1.6}, {"pair": "Co–Co", "distance_Å": 9.1, "neighbours": 1, "spins": "opposed", "J_meV": -0.48}]}, "structure": {"cell": {"a": 6.881, "b": 6.968, "c": 10.527, "alpha": 90.04, "beta": 109.04, "gamma": 118.63}, "sites": [["Cs", "1a", 0, 0, 0], ["K", "1g", 0, 0.5, 0.5], ["Co", "2i", 0.4933, 0.7479, 0.2293], ["Br", "2i", 0.1113, 0.166, 0.6866], ["Br", "2i", 0.2619, 0.4374, 0.307], ["Br", "2i", 0.3242, 0.6621, 0.9928], ["Br", "2i", 0.4995, 0.0606, 0.3132]], "relaxed_in": "r²SCAN+U+rVV10 (U = 2.3 eV on Co)", "starting_structure": "a calculated one from the Alexandria database"}, "ground_state": {"method": "r²SCAN+U+rVV10", "program": "dft", "energy_above_hull_meV_per_atom": 127, "magnetic_order": "antiferromagnetic"}, "notes_on_the_results": {"notes": ["They are fitted to E = −Σ J e·e over pairs of unit vectors, so a positive J favours parallel spins. There are 11 couplings, out to 9.1 Å, which take in those of longer bonds. Of the couplings, 3 are too small to tell from none, and taken as none. The fit misses the energies by 0.08 meV per spin, where those energies span 8.3 meV per spin. So large a misfit could hide weak couplings that matter, so the results are rough.", "All of one atom's couplings add up to: Co +5.76 meV. In such a sum each counts as positive where it favours this order. In the model, parallel spins lie 8.2 meV per spin above this order, with the structure held.", "Cooled in UppASD, the model ends in a spiral or canted state, 0.14 meV per spin below this order. That gain is 4.7% of the cooled state's energy. In that state the Co–Co pairs at 6.97 Å that are parallel in this order have a mean cosine of +0.12, and the Co–Co pairs at 7.07 Å that are opposed in this order have a mean cosine of −0.75. The gain is under twice what the fit misses its own energies by, so it doesn't show which state is really lower.", "In a classical Monte Carlo (UppASD) the cooled state orders at 13 K, against 23 K in mean field. Since that state isn't the collinear order that was calculated, neither of its temperatures is given as a value.", "The remaining notes are on the crystal's structure and ground state.", "The crystal's relaxation began in space group R-3 with 12 atoms in the primitive cell, and didn't keep that symmetry."]}, "run_times": {"this_property": ["r²SCAN+U+rVV10 single point, 19 runs (spin-polarised): from 10 s (24 atoms, 12 k-points) to 94 s (48 atoms, 8 k-points) on 16 vCPUs, summing to 14 min.", "UppASD, classical Heisenberg Monte Carlo temperature scan with the model's ground state (4 spins and 22 couplings per cell, supercells of some thousands of spins): 36 s on 16 vCPUs (Intel Xeon).", "Together these used 3.8 vCPU-hours."]}}